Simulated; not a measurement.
{"title": "S (adatom) + Ge (top layer) → S (top layer) + Ge (adatom), on Si(001)-2×1, with its top layer of Ge, with its path", "sort": "an adatom's exchange into the top layer", "process": "epitaxy on Si from the vapour, or its doping, pretreatment or contamination", "equation": "S (adatom) + Ge (top layer) → S (top layer) + Ge (adatom)", "surface": "Si(001)-2×1, with its top layer of Ge: rows of dimers, eight to a cell. It is clean. Before the step it holds one adatom, in the lowest place that was found outside the top layer. The displaced atom ends wherever the lowest path that was found leaves it, which needn't be its own lowest place.", "series": [{"series": "an adatom's exchange into the top layer, as the dopant changes (crystal: Si; face: (001)-2×1; cover: none; top layers: with its top layer of Ge)", "what_changes": "the dopant", "here": "S"}, {"series": "an adatom's exchange into the top layer, as the top layers change (dopant: S; crystal: Si; face: (001)-2×1; cover: none)", "what_changes": "the top layers", "here": "with its top layer of Ge"}], "method": {"slab": "The slab has 7 atomic layers, and was built at the bulk's r²SCAN+rVV10 lattice constants. Its lowest two layers are held, as is the underside's ending of H. The top's reconstruction and cover were chosen, and weren't tested against others. For this record DFT relaxed all but the 64 held atoms of the slab's 145 (Ge₁₆Si₉₆H₃₂S), in a periodic cell of 15.37 by 15.37 Å at 90° (2.36 nm²) that is 25 Å high.", "dft": "Plane-wave PAW DFT in our DFT code, with a cutoff of 510 eV (around which the plane waves fade out), the single k-point (0.25, 0.25), Gaussian smearing of 0.02 eV and a dipole correction. Structures were converged on r²SCAN+rVV10's own forces, to 0.03 eV/Å unless a doubt says otherwise, by our optimiser, in which a learned potential only chooses the next point. Each energy is then a single point with a search for lower electronic states, magnetic ones included. The values in HSE06-D3(BJ), rev-vdW-DF2 and RPBE are such single points on r²SCAN+rVV10's structures, and not those methods' own minima or saddles. RPBE has no dispersion term, so can put a state that dispersion binds, as it does a large adsorbed molecule, far too high.", "search": "Paths were searched with the potential PET-MAD (PET-MAD-S 1.6, learned from r²SCAN without spin), with D3(BJ) added. It relaxed 32 chains of images to 8 given ends, and found 29 paths, repeats included. 6 of the lowest paths were then tried in DFT. The record gives one that runs downhill from the gas if there is one, and otherwise the lowest, preferring those without side reactions. Each saddle has a negative curvature in DFT, and was followed down on both sides. A lower path, or another reaction altogether, may exist.", "zero_point_terms": "They are harmonic, from the vibrations of 5 atoms at and around the reacting bonds, with all the others held. Each is for r²SCAN+rVV10's own states, and needn't suit a method whose value is between others. ", "warnings": "The optimiser's points go through the program's interface for dynamics, which can warn of a trajectory's energy whenever the search jumps to an unrelated structure. A real change of electronic state at a given structure shows against its single point, and is then listed as a doubt."}, "known_errors": ["This sort of step hasn't been checked against measurements. Where 17 of our saddles' energies from the gas were set against experiments, mostly for small molecules on silicon and metals, r²SCAN+rVV10 was off by 0.38 eV on average (70% of their mean size), and too low in 16. On the same structures the error was 0.30 eV (55%) in rev-vdW-DF2, 0.28 eV (51%) in RPBE.", "In 94 random steps of this kind, a second search with two to four times the tries found a path more than 0.1 eV lower, or one with no barrier, in 6, where barriers averaged 1.0 eV. Six slower ones hadn't ended, and neither search can find a mechanism that wasn't among its routes.", "On our structures, mostly of non-metals, VASP's single points repeated 133 of r²SCAN+rVV10's barriers to 0.008 eV on average (1% of their mean size), and 159 reaction energies to 0.012 eV (1%). A finer k-mesh moved such values by under 0.01 eV on average (under 1%), and by 0.17 eV at most.", "Energies are electronic ones, extrapolated to no smearing, with no zero-point, thermal or entropy terms and no spin–orbit coupling. They hold for this slab and coverage, and the slab's size wasn't varied for this case."], "doubts": ["Some of these results are doubtful; see the notes after them."], "reacting_bonds": {"site_and_mechanism": "the S adatom takes a top Ge atom's place, and pushes it out onto the surface"}, "outcome": "5 saddles were found on the path.", "values": [{"quantity": "barrier", "definition": "The energy of saddle 4 less that of the surface before the step. It's the path's largest rise from a minimum to a later saddle.", "eV": {"r²SCAN+rVV10": 1.08, "HSE06-D3(BJ)": 1.14, "rev-vdW-DF2": 0.74, "RPBE": 0.93}, "agreement": "The slab's 3 methods with dispersion span 0.40 eV, or 37% of r²SCAN+rVV10's value.", "zero_point_term_to_add_eV": {"r²SCAN+rVV10": -0.04}}, {"quantity": "reverse barrier", "definition": "The energy of saddle 4 less that of the path's end. It's the largest such rise on the way back from the path's end.", "eV": {"r²SCAN+rVV10": 1.48, "HSE06-D3(BJ)": 1.52, "rev-vdW-DF2": 1.41, "RPBE": 1.44}, "agreement": "The slab's 3 methods with dispersion span 0.11 eV, or 7% of r²SCAN+rVV10's value.", "zero_point_term_to_add_eV": {"r²SCAN+rVV10": -0.03}}, {"quantity": "reaction energy", "definition": "The energy of the path's end less that of the surface before the step. It's negative where the step releases energy. The product is the minimum in which this path ends, and may not be the lowest.", "eV": {"r²SCAN+rVV10": -0.41, "HSE06-D3(BJ)": -0.38, "rev-vdW-DF2": -0.67, "RPBE": -0.52}, "agreement": "The slab's 3 methods with dispersion agree on the sign, and span 0.29 eV, or 71% of r²SCAN+rVV10's value. RPBE, without dispersion, has the same sign as r²SCAN+rVV10.", "zero_point_term_to_add_eV": {"r²SCAN+rVV10": -0.01}}], "rate_constants": {"about": "log₁₀ of rates in s⁻¹ over one saddle at one site, by harmonic transition-state theory. Each takes its method's energies, and r²SCAN+rVV10's quantum vibrations of the atoms that the zero-point terms cover, with those under 50 cm⁻¹ raised to that. The spread is that of the methods with dispersion. It isn't the whole error, since tunnelling, other paths, anharmonic motion and the other atoms' entropy are left out. None is given where a barrier is too low for the theory, or from a molecule that the method binds by under 3kT. They haven't been checked against measurements, and aren't rates of growth or etching.", "tables": [{"of": "From the surface before the step over saddle 4. ", "rates": [{"celsius": 400, "log10_per_second": {"r²SCAN+rVV10": 5.3, "HSE06-D3(BJ)": 4.8, "rev-vdW-DF2": 7.8, "RPBE": 6.4}, "spread_in_decades": 3.0}, {"celsius": 600, "log10_per_second": {"r²SCAN+rVV10": 7.1, "HSE06-D3(BJ)": 6.7, "rev-vdW-DF2": 9.0, "RPBE": 8.0}, "spread_in_decades": 2.3}, {"celsius": 800, "log10_per_second": {"r²SCAN+rVV10": 8.2, "HSE06-D3(BJ)": 7.9, "rev-vdW-DF2": 9.8, "RPBE": 9.0}, "spread_in_decades": 1.9}, {"celsius": 1000, "log10_per_second": {"r²SCAN+rVV10": 9.0, "HSE06-D3(BJ)": 8.8, "rev-vdW-DF2": 10.4, "RPBE": 9.6}, "spread_in_decades": 1.6}]}, {"of": "Backwards from the path's end over saddle 4. ", "rates": [{"celsius": 400, "log10_per_second": {"r²SCAN+rVV10": 2.2, "HSE06-D3(BJ)": 1.9, "rev-vdW-DF2": 2.7, "RPBE": 2.5}, "spread_in_decades": 0.8}, {"celsius": 600, "log10_per_second": {"r²SCAN+rVV10": 4.7, "HSE06-D3(BJ)": 4.5, "rev-vdW-DF2": 5.1, "RPBE": 4.9}, "spread_in_decades": 0.6}, {"celsius": 800, "log10_per_second": {"r²SCAN+rVV10": 6.3, "HSE06-D3(BJ)": 6.1, "rev-vdW-DF2": 6.6, "RPBE": 6.5}, "spread_in_decades": 0.5}, {"celsius": 1000, "log10_per_second": {"r²SCAN+rVV10": 7.4, "HSE06-D3(BJ)": 7.2, "rev-vdW-DF2": 7.7, "RPBE": 7.6}, "spread_in_decades": 0.5}]}]}, "notes": ["rev-vdW-DF2's values are less sure, since the program warned of saddle 5 (changed order).", "In rev-vdW-DF2 the atoms' moments differ much from r²SCAN+rVV10's in saddle 4.", "RPBE's values are less sure, since the program warned of saddle 5 (changed order)."], "states": {"about": "All of these are r²SCAN+rVV10's, unless a key names another method. An atom's number is its place in the cell, and a bonded neighbour is any atom within about 1.3 times the sum of the covalent radii, which at a saddle can be a mere contact. Energies count from the surface before the step, with any arriving gas far away. An imaginary wavenumber is from DFT's curvature along a direction that the optimiser's model gave, so its size is a lower limit. Bader's charges are left out where their basins were doubtful, and on a slab with covalent bonds between like atoms, where their signs can mislead. Löwdin's are on another scale, and are too positive by the electrons that their orbitals miss, as their mean shows. Atoms' moments are Hirshfeld's. A slab's gap and edges are those of the whole thin slab at its k-points, surface states and underside included, so they aren't the material's own. Those points omit Γ, so they can overstate even the slab's gap, and serve only to compare states. The dipole is the whole cell's, and is positive where its positive end is on top.", "in_order": [{"state": "the surface before the step", "is": "a minimum", "energy_eV": 0.0, "bonded_neighbours_Å": {"Ge11": "S145 2.28, Si23 2.38, Si27 2.38, Ge12 2.47", "S145": "Ge12 2.24, Ge11 2.28"}, "loewdin_charges_e": {"Ge11": 0.12, "S145": -0.23, "mean of all atoms": 0.04}, "gap_eV": {"r²SCAN+rVV10": 0.73, "HSE06-D3(BJ)": 1.09}, "band_edges_from_the_vacuum_eV": {"r²SCAN+rVV10": {"highest_filled": -5.28, "lowest_empty": -4.55}, "HSE06-D3(BJ)": {"highest_filled": -5.39, "lowest_empty": -4.3}}, "dipole_e_Å": -0.2}, {"state": "the path's start", "is": "a minimum", "energy_eV": 0.0}, {"state": "saddle 1", "is": "a saddle", "energy_eV": 0.07, "imaginary_wavenumber_per_cm": 67, "bonded_neighbours_Å": {"Ge11": "S145 2.21, Si23 2.38, Si27 2.39, Ge12 2.75", "S145": "Ge11 2.21, Ge12 2.26"}, "loewdin_charges_e": {"Ge11": 0.19, "S145": -0.18, "mean of all atoms": 0.04}, "gap_eV": {"r²SCAN+rVV10": 0.71, "HSE06-D3(BJ)": 1.04}, "dipole_e_Å": -0.16}, {"state": "intermediate 1", "is": "a minimum", "energy_eV": 0.02, "other_bonds_since_the_reactants": "Ge11–Ge12 parted"}, {"state": "saddle 2", "is": "a saddle", "energy_eV": 0.85, "imaginary_wavenumber_per_cm": 56, "bonded_neighbours_Å": {"Ge11": "S145 2.27, Si23 2.41, Si27 2.53", "S145": "Ge12 2.26, Ge11 2.27"}, "loewdin_charges_e": {"Ge11": 0.09, "S145": -0.1, "mean of all atoms": 0.04}, "gap_eV": {"r²SCAN+rVV10": 0.7, "HSE06-D3(BJ)": 0.99}, "dipole_e_Å": -0.14, "other_bonds_since_the_reactants": "Ge11–Ge12 parted"}, {"state": "intermediate 2", "is": "a minimum", "energy_eV": 0.8, "other_bonds_since_the_reactants": "Si27–S145 formed, and Ge11–Ge12 parted"}, {"state": "saddle 3", "is": "a saddle", "energy_eV": 0.87, "imaginary_wavenumber_per_cm": 47, "bonded_neighbours_Å": {"Ge11": "S145 2.33, Si23 2.36", "S145": "Si27 2.30, Ge11 2.33, Ge12 2.42"}, "loewdin_charges_e": {"Ge11": 0.18, "S145": -0.1, "mean of all atoms": 0.04}, "gap_eV": {"r²SCAN+rVV10": 0.76, "HSE06-D3(BJ)": 1.16}, "dipole_e_Å": -0.11, "other_bonds_since_the_reactants": "Si27–S145 formed, and Ge11–Ge12 and Ge11–Si27 parted"}, {"state": "intermediate 3", "is": "a minimum", "energy_eV": 0.81, "other_bonds_since_the_reactants": "Ge7–Ge11 and Si27–S145 formed, and Ge11–Ge12 and Ge11–Si27 parted"}, {"state": "saddle 4", "is": "a saddle", "energy_eV": 1.08, "imaginary_wavenumber_per_cm": 82, "bonded_neighbours_Å": {"Ge11": "Si23 2.44, S145 2.51, Ge7 2.58", "S145": "Si27 2.30, Ge12 2.45, Ge11 2.51"}, "loewdin_charges_e": {"Ge11": 0.13, "S145": -0.12, "mean of all atoms": 0.04}, "moments_muB": {"cell": 0.0, "Ge8": -0.43, "Ge11": 0.17, "Si23": 0.14}, "gap_eV": {"r²SCAN+rVV10": 0.44, "HSE06-D3(BJ)": 0.76}, "dipole_e_Å": -0.08, "other_bonds_since_the_reactants": "Ge7–Ge11 and Si27–S145 formed, and Ge11–Ge12 and Ge11–Si27 parted"}, {"state": "intermediate 4", "is": "a minimum", "energy_eV": 0.59, "other_bonds_since_the_reactants": "Ge7–Ge11, Si23–S145 and Si27–S145 formed, and Ge11–Ge12, Ge11–Si27 and Ge11–S145 parted"}, {"state": "saddle 5", "is": "a saddle", "energy_eV": 0.61, "imaginary_wavenumber_per_cm": 39, "bonded_neighbours_Å": {"Ge11": "Ge7 2.43, Si23 2.66", "S145": "Si23 2.24, Si27 2.27, Ge12 2.62"}, "loewdin_charges_e": {"Ge11": 0.12, "S145": -0.14, "mean of all atoms": 0.04}, "moments_muB": {"cell": -2.0, "Ge8": -0.52, "Ge11": -0.4, "Ge6": -0.18}, "gap_eV": {"r²SCAN+rVV10": 0.52, "HSE06-D3(BJ)": 0.77}, "dipole_e_Å": -0.08, "other_bonds_since_the_reactants": "Ge7–Ge11, Si23–S145 and Si27–S145 formed, and Ge11–Ge12, Ge11–Si27 and Ge11–S145 parted"}, {"state": "the path's end", "is": "a minimum", "energy_eV": -0.41, "bonded_neighbours_Å": {"Ge11": "Ge6 2.46, Ge10 2.58, Si22 2.49", "S145": "Si27 2.26, Si23 2.27, Ge12 2.59"}, "loewdin_charges_e": {"Ge11": 0.09, "S145": -0.14, "mean of all atoms": 0.04}, "gap_eV": {"r²SCAN+rVV10": 0.73, "HSE06-D3(BJ)": 1.09}, "dipole_e_Å": -0.08, "other_bonds_since_the_reactants": "Ge6–Ge11, Ge10–Ge11, Ge11–Si22, Si23–S145 and Si27–S145 formed, and Ge11–Ge12, Ge11–Si23, Ge11–Si27 and Ge11–S145 parted"}]}, "structures": {"about": "Positions in Å of the reacting groups and the atoms that hold them, with the vacuum along +z. The slab is periodic in its plane, so two bonded atoms may be printed a cell apart. The minima and saddles are r²SCAN+rVV10's.", "the path's start": "Ge6 2.91 3.85 14.60; Ge7 8.13 3.83 15.46; Ge10 3.32 7.69 15.41; Ge11 8.28 7.69 14.82; Ge12 10.75 7.69 14.84; Si22 3.78 5.89 13.79; Si23 7.77 5.59 13.80; Si27 7.77 9.78 13.81; S145 9.55 7.69 16.72", "saddle 1": "Ge6 2.91 3.85 14.60; Ge7 8.14 3.83 15.46; Ge10 3.32 7.69 15.41; Ge11 8.41 7.69 14.79; Ge12 11.14 7.69 15.11; Si22 3.78 5.90 13.80; Si23 7.80 5.60 13.80; Si27 7.80 9.77 13.80; S145 9.52 7.69 16.69", "saddle 2": "Ge6 2.90 3.84 14.60; Ge7 8.17 3.86 15.38; Ge10 3.33 7.67 15.41; Ge11 7.29 7.62 15.11; Ge12 11.47 7.69 15.30; Si22 3.77 5.89 13.78; Si23 7.71 5.67 13.77; Si27 7.78 9.74 13.83; S145 9.35 8.36 15.69", "saddle 3": "Ge6 2.89 3.82 14.60; Ge7 8.15 3.90 15.39; Ge10 3.33 7.64 15.41; Ge11 6.96 7.04 15.39; Ge12 11.15 7.80 15.39; Si22 3.76 5.86 13.76; Si23 7.69 5.63 13.64; Si27 7.93 9.77 13.89; S145 8.82 8.44 15.54", "saddle 4": "Ge6 2.91 3.83 14.59; Ge7 8.47 3.93 15.25; Ge10 3.33 7.65 15.40; Ge11 7.10 6.01 15.91; Ge12 11.00 7.77 15.40; Si22 3.77 5.87 13.76; Si23 7.68 5.67 13.56; Si27 7.88 9.65 13.82; S145 8.58 7.86 15.08", "saddle 5": "Ge6 3.22 3.87 14.73; Ge7 8.37 3.79 15.16; Ge10 3.34 7.68 15.38; Ge11 6.25 4.85 15.71; Ge12 10.75 7.72 15.37; Si22 3.75 5.94 13.71; Si23 7.69 5.87 13.72; Si27 7.81 9.63 13.72; S145 8.18 7.72 14.88", "the path's end": "Ge6 2.99 3.92 15.07; Ge7 8.16 3.97 15.37; Ge10 3.21 7.62 15.24; Ge11 4.60 5.56 15.93; Ge12 10.70 7.68 15.36; Si22 3.80 5.85 13.60; Si23 7.79 5.77 13.71; Si27 7.83 9.62 13.72; S145 8.15 7.69 14.86"}, "notes_on_the_results": {"doubts": ["The total spin changes between saddle 4 and intermediate 4. The crossing between the spin states wasn't calculated, and may lie higher or slow the step.", "The total spin changes between saddle 5 and the path's end. The crossing between the spin states wasn't calculated, and may lie higher or slow the step.", "The program warned of the electronic state or energy of intermediate 4 (changed order).", "The program warned of the electronic state or energy of saddle 5 (changed order)."]}, "run_times": ["relaxations with the learned potential PET-MAD and D3(BJ), 5 runs (145 atoms): 69 to 222 s each on 8 vCPUs (AMD EPYC, Intel Xeon).", "r²SCAN+rVV10 relaxation in our DFT code, with the learned potential PET-MAD choosing the steps, 10 runs (145 atoms): 57 to 133 s each on 16 vCPUs (AMD EPYC).", "r²SCAN+rVV10 single point in our DFT code, with a search for lower electronic states, 34 runs (145 atoms): 100 to 520 s each on 16 vCPUs (AMD EPYC, Intel Xeon).", "search for the step's paths with the learned potential PET-MAD and D3(BJ) (145 atoms): 5,803 s on 16 vCPUs (Intel Xeon).", "r²SCAN+rVV10 search for saddles and their ends in our DFT code, with the learned potential PET-MAD choosing the steps, 2 runs (145 atoms): 4,907 to 10,929 s each on 16 vCPUs (AMD EPYC).", "rev-vdW-DF2 single point in our DFT code, with a search for lower electronic states (145 atoms): 77 s on 16 vCPUs (AMD EPYC).", "RPBE single point in our DFT code, with a search for lower electronic states (145 atoms): 83 s on 16 vCPUs (AMD EPYC).", "HSE06-D3(BJ) single point in our DFT code, with a search for lower electronic states (145 atoms): 23 s on one H200.", "rev-vdW-DF2 single points on 6 structures in our DFT code, with a search for lower electronic states (145 atoms): 1,026 s on 16 vCPUs (AMD EPYC).", "RPBE single points on 6 structures in our DFT code, with a search for lower electronic states (145 atoms): 809 s on 16 vCPUs (AMD EPYC).", "HSE06-D3(BJ) single points on 6 structures in our DFT code, with a search for lower electronic states (145 atoms): 136 s on one H200.", "r²SCAN+rVV10 force constants by finite differences in our DFT code, 7 runs (145 atoms): 372 to 2,377 s each on 16 vCPUs (AMD EPYC)."]}